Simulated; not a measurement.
{"formula": "Mg2AgBi", "space_group": "P4/mmm", "property": "Bader charges", "method": {"name": "r²SCAN, with Bader's analysis of the density", "program": "our DFT code", "known_error": "In our tests on over 100 crystals, our DFT code's and VASP's mean charges of an element differed by 0.01 e in the median, and by about 0.3 e at most, in perchlorates, where our DFT code's match a calculation with all the electrons."}, "notes": ["A Bader charge is not an oxidation state: in a salt it's usually smaller, and in an alloy it also counts how the atoms share the space.", "Our own script averages the atoms' charges, and gives any maximum of the density on a bond between two like atoms of a non-metal or metalloid to those atoms.", "Electrons between the atoms, as in an electride, count as an atom's unless the density has a maximum there.", "The values leave out spin–orbit coupling."], "structure": {"cell": {"a": 3.435, "c": 7.573}, "sites": [["Mg", "2g", 0, 0, 0.2031], ["Ag", "1c", 0.5, 0.5, 0], ["Bi", "1d", 0.5, 0.5, 0.5]], "relaxed_in": "r²SCAN", "starting_structure": "a calculated one from the Alexandria database"}, "values": {"mean_charges_e": {"Mg": 1.51, "Ag": -1.93, "Bi": -1.1}, "mean_basin_volumes_Å3": {"Mg": 7.4, "Ag": 34.5, "Bi": 40.0}}, "ground_state": {"method": "r²SCAN", "program": "our DFT code", "energy_above_hull_meV_per_atom": 156, "magnetic_order": "none"}, "run_times": {"this_property": ["Our DFT code, r²SCAN single point with Bader charges (4 atoms, 2,352 k-points): 20 s on 4 vCPUs (Intel Xeon)."]}}